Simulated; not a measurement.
{"formula": "Mn2Ru3Al", "space_group": "Cmmm", "property": "Bader charges", "method": {"name": "r²SCAN, with Bader's analysis of the density", "program": "our DFT code", "known_error": "In our tests on over 100 crystals, our DFT code's and VASP's mean charges of an element differed by 0.01 e in the median, and by about 0.3 e at most, in perchlorates, where our DFT code's match a calculation with all the electrons."}, "notes": ["Sites are numbered by element in the order of the structure's list, and are given only where an element's atoms differ by 0.05 e or more.", "A Bader charge is not an oxidation state: in a salt it's usually smaller, and in an alloy it also counts how the atoms share the space.", "Our own script averages the atoms' charges, and gives any maximum of the density on a bond between two like atoms of a non-metal or metalloid to those atoms.", "Electrons between the atoms, as in an electride, count as an atom's unless the density has a maximum there.", "The remaining notes are on the crystal's structure and ground state.", "r²SCAN can give a metal moments that are too large, or that the real one lacks, and can choose the wrong order.", "r²SCAN's large moments on Mn made several metals' volumes over 5% too large in our tests."], "values": {"mean_charges_e": {"Mn": 0.71, "Ru": -1.14, "Al": 2.0}, "charges_of_unlike_sites_e": {"Ru1": -1.35, "Ru2": -1.03}, "mean_basin_volumes_Å3": {"Mn": 10.0, "Ru": 18.2, "Al": 5.2}}, "structure": {"cell": {"a": 4.211, "b": 12.619, "c": 3.004}, "sites": [["Mn", "4i", 0, 0.3327, 0], ["Ru", "2c", 0.5, 0, 0.5], ["Ru", "4j", 0, 0.1671, 0.5], ["Al", "2a", 0, 0, 0]], "relaxed_in": "r²SCAN", "starting_structure": "a calculated one from the Alexandria database"}, "ground_state": {"method": "r²SCAN", "program": "our DFT code", "energy_above_hull_meV_per_atom": 23, "magnetic_order": "antiferromagnetic"}, "run_times": {"this_property": ["Our DFT code, r²SCAN single point with Bader charges (12 atoms, 540 k-points, spin-polarised): 32 s on 16 vCPUs (AMD EPYC)."]}}